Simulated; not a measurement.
{"material": "amorphous Al₅₅Si₄₀B₅ oxide", "nominal_atomic_percent": {"Al": 20.37, "B": 1.85, "O": 62.96, "Si": 14.81}, "how_its_cells_were_made": "The learned potential PET-MAD-S 1.6 cooled 6 melts of about 99 atoms (starting temperature 3900 to 4400 K) at 110 to 120 K/ps, with its pressure corrected to DFT's, to 45% of their starting temperature, and then to 300 K in a few ps. VASP, in r²SCAN+rVV10 without spin, then relaxed each glass's atoms and volume at 0 K. Springs kept the hot anions from pairing. So fast a quench leaves more disorder than a real glass has, and the composition may really crystallise or unmix.", "cell": "Number 6 of 6. One cell's values scatter about the glass's.", "atoms_in_the_cell": {"Al": 20, "B": 2, "O": 61, "Si": 14}, "structure": {"method": "A learned potential's quench, last relaxed in r²SCAN+rVV10 by our DFT code.", "cubic_cell_side_angstrom": 10.48, "positions_angstrom": {"Al": [[1.4, 5.67, 8.76], [10.32, 0.75, 10.19], [3.93, 3.86, 7.81], [1.63, 1.5, 3.49], [1.08, 8.9, 3.29], [5.96, 4.33, 5.19], [5.03, 5.35, 0.8], [10.44, 2.11, 7.2], [4.33, 1.74, 3.7], [6.22, 10.19, 4.86], [0.46, 9.87, 7.39], [2.62, 8.51, 9.07], [6.68, 3.48, 2.72], [8.46, 8.46, 2.11], [8.66, 3.99, 5.42], [5.55, 1.53, 7.63], [1.4, 7.57, 6.05], [6.13, 6.44, 2.94], [8.09, 0.98, 6.49], [3.82, 5.81, 5.17]], "B": [[0.48, 4.85, 6.45], [2.51, 0.72, 10.17]], "O": [[5.31, 3.17, 3.92], [2.88, 1.76, 4.87], [10.11, 2.28, 9.13], [3.55, 10.09, 6.3], [1.39, 0.78, 0.47], [9.18, 7.5, 8.46], [1.57, 3.59, 1.03], [9.69, 8.68, 3.46], [7.4, 1.91, 7.95], [5.3, 0.1, 8.52], [6.29, 1.07, 6.03], [9.44, 8.1, 0.66], [2.54, 5.12, 4.24], [7.53, 9.43, 7.93], [7.03, 2.06, 1.86], [2.74, 10.21, 9.31], [9.59, 0.48, 7.26], [7.54, 4.14, 4.13], [5.31, 5.9, 9.69], [5.52, 3.32, 8.42], [4.16, 3.93, 1.06], [7.21, 4.22, 6.6], [9.3, 0.88, 1.05], [2.88, 4.82, 8.74], [1.42, 0.96, 7.0], [5.13, 0.26, 3.68], [2.49, 8.77, 2.24], [6.39, 5.0, 1.88], [7.18, 0.38, 10.27], [7.51, 9.9, 2.19], [6.65, 6.94, 7.79], [3.06, 1.96, 2.43], [2.18, 6.31, 1.86], [9.49, 3.65, 0.95], [4.45, 4.59, 6.28], [5.43, 5.9, 4.45], [4.66, 6.84, 1.91], [1.76, 8.61, 7.47], [8.1, 10.14, 5.08], [1.21, 7.29, 4.19], [6.13, 8.44, 9.88], [3.43, 7.76, 10.41], [3.29, 7.44, 5.72], [9.11, 2.42, 5.96], [1.09, 7.33, 9.52], [8.31, 7.73, 5.92], [7.5, 7.37, 2.97], [4.27, 7.99, 8.01], [9.93, 5.11, 5.63], [0.03, 8.86, 5.89], [0.33, 2.56, 3.13], [1.2, 10.43, 3.97], [3.82, 2.08, 7.25], [5.65, 8.74, 5.7], [10.47, 4.92, 9.33], [10.43, 9.66, 9.23], [1.17, 6.01, 6.93], [0.2, 5.1, 2.82], [8.07, 4.08, 9.24], [3.33, 1.85, 10.25], [0.85, 3.64, 6.93]], "Si": [[9.11, 8.84, 5.01], [1.52, 5.91, 3.28], [4.25, 8.62, 6.43], [2.89, 1.07, 6.35], [3.19, 7.54, 1.49], [6.53, 9.87, 9.21], [10.1, 8.08, 9.69], [5.52, 7.27, 8.94], [9.57, 3.73, 9.81], [7.11, 3.5, 8.1], [7.72, 0.72, 1.29], [3.01, 2.85, 1.02], [7.92, 7.89, 7.49], [0.26, 3.69, 2.0]]}}, "density": {"method": "The volume that VASP's r²SCAN+rVV10 gave after the learned potential's quench.", "known_error": "It was 4% from the measured density (root mean square) in 45 oxide glasses and dense films.", "g_per_cm3": 2.78}, "thermal_conductivity": {"method": "Calculated by the harmonic theory of Allen and Feldman, in r²SCAN+rVV10 without spin, by our plane-wave PAW DFT code. That relaxed the cell's atoms again at its volume, to 0.003 eV/Å, and found its force constants by perturbation theory, at 500 eV and Γ. They were interpolated to 4×4×4 wavevectors, with the long-ranged forces of the Born charges. A mode's diffusivity sums its couplings to the others by the heat flux, and we gave that sum's delta function a Gaussian's standard deviation of 1.6 meV, which is four spacings of the lower half of the modes. The modes have Bose–Einstein statistics, and the structure is frozen at every temperature. Anharmonicity, the long free paths of sound waves, any electrons' heat and a film's interfaces are left out.", "known_error": "It usually reads low, and it failed its check on films. For about 55 bulk oxide glasses at room temperature, it gave a median 0.8 of the measured value, and 0.65 to 1.1 for eight in ten. About a quarter of those were measured as diffusivities, which we multiplied by our own heat capacities. For 19 oxide and nitride films the median was 0.8 too, but that range was 0.5 to 1.6, and it predicted the changes between one laboratory's films no better than assuming none. In–Zn and In–Ga–Zn oxides read 0.45 to 0.75, and no oxide of Hf or Zr could be checked. Other temperatures are nearly unchecked, and the cold values can be much lower still, as Si₃N₄'s was at 100 K.", "at_300_k_w_per_m_k": 1.05, "along_x_y_and_z_at_300_k_w_per_m_k": [1.1, 1.06, 0.973], "by_temperature_w_per_m_k": {"100 K": 0.44, "150 K": 0.663, "200 K": 0.829, "250 K": 0.953, "300 K": 1.05, "400 K": 1.17, "500 K": 1.24, "600 K": 1.29}}, "dielectric_response": {"method": "Perturbation theory in r²SCAN+rVV10 by our DFT code, on a shifted 2×2×2 mesh, with the ions' part from the harmonic modes at Γ. One soft mode can dominate that part in a cell.", "known_error": "These weren't themselves checked against measurements. In 356 oxide cells both constants were a median 2% above those of a method in VASP, whose static constant erred by about 25% against measured oxides. That one was 1.6 to 1.8 times too high for five of nine films with much La or Zr, and only 0.4 to 0.6 of the four highest measured constants, those of Nb₂O₅, SrTa₂O₆, LaLuO₃ and a bismuth borate.", "electronic_dielectric_constant": 2.56, "static_dielectric_constant": 5.82, "mean_born_charges_e": {"Al": 2.73, "B": 2.04, "O": -1.7, "Si": 3.23}}, "run_times": ["r²SCAN+rVV10 relaxation, perturbation theory with a field and Allen–Feldman sums in our DFT code (97 atoms): 395 s on 16 vCPUs (AMD EPYC)."]}